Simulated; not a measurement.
{"formula": "Ag2GaAlSe4", "space_group": "I-4", "property": "point defect", "of": {"defect": "Ni on Ga's site"}, "method": {"name": "DD-RSH-CAM supercell at one k-point, with the atoms held where r²SCAN+rVV10 left them after a search in PBEsol, and corrected for its size", "program": "VASP 6.6.1, with our DFT code for the band gap and the permittivities, and pydefect 0.10.1 for the correction", "known_error": "Only four levels of V to Ni in semiconductors were checked, which were 0.5 eV from measured ones on average and up to 1.2."}, "notes": ["Charges from +3 to −3 were calculated, in a supercell of 48 atoms whose images lie 10.9 Å apart. There, at one mean-value k-point, away from Γ, VASP relaxed 34 defect structures with PBEsol, and then, with r²SCAN+rVV10, the best at each charge that the defect held. A relaxation stops, often at its first step in the second functional, once it is predicted to gain under 4 meV more in the first or 8 meV in the second, and that gain is counted. One that runs out of steps may have up to 50 meV left. The size correction (after Kumagai and Oba) uses a static permittivity of 9.2 to 9.4 by axis.", "VASP then ran DD-RSH-CAM on six of the defect's structures and on the perfect cell, with the atoms held. Those are the states that were stable in r²SCAN or might become so, with any other spin that lay lowest in PBEsol but that neither of the two could hold, and the hybrid hasn't tested any other charge. The valence-band top is the perfect cell's highest level, moved by r²SCAN's step from its k-point to the true top, and the gap of 2.4 eV is DD-RSH-CAM's by our DFT code. DD-RSH-CAM's share of exact exchange falls from 100% at short range to 15% at long range, which is the inverse of the crystal's electronic permittivity, and is half way between at 0.4 Å.", "The remaining notes are on the crystal's structure and ground state.", "r²SCAN+rVV10 puts Cu's and Ag's filled d levels too high, so such a compound's gap is typically 0.6 to 1.1 eV too narrow, and can close."], "caution": "Some of these results are doubtful; see the notes after them.", "structure": {"cell": {"a": 5.985, "c": 10.886}, "sites": [["Ag", "2a", 0, 0, 0], ["Ag", "2c", 0, 0.5, 0.25], ["Ga", "2b", 0, 0, 0.5], ["Al", "2d", 0, 0.5, 0.75], ["Se", "8g", 0.2163, 0.2509, 0.6259]], "relaxed_in": "r²SCAN+rVV10", "starting_structure": "a calculated one from the Open Quantum Materials Database"}, "values": {"stable_charges": null, "transition_levels": null}, "ground_state": {"method": "r²SCAN+rVV10", "program": "our DFT code", "energy_above_hull_meV_per_atom": 1, "magnetic_order": "none"}, "notes_on_the_results": {"notes": ["Its levels in DD-RSH-CAM aren't settled, since at a charge of 0 a carrier has a wide orbital, which in so small a cell gains up to 0.3 eV too much by exchange with itself.", "Counting from the valence-band top, the study from r²SCAN+rVV10's energies, in HSE06's gap of 1.9 eV, has (0/−1) at 0.82 eV. That puts (0/−1) 1.06 eV below HSE06's conduction-band bottom.", "These further numbers aren't settled. By DD-RSH-CAM's own states, at +3, +2, +1, 0, −1 and −2, (0/−1) lies 0.28 eV above the valence-band top. The energy of so spread a hole depends on the cell. At its one k-point, the perfect crystal's highest filled level lies 0.20 eV below the valence-band top, and the hole gains up to 0.25 eV by exchange with itself."]}, "run_times": {"this_property": ["Our DFT code, r²SCAN DFPT permittivity and Born charges with their ground state (8 atoms, 128 k-points, further k-points of its own for the field's response): 2.1 min on 4 vCPUs (Intel Xeon 6975P-C).", "Our DFT code, RPA@r²SCAN dielectric matrix at one q-point with its ground state (8 atoms, 4 k-points, 813 empty bands, 150 eV screening cutoff): 12 s on 16 vCPUs (AMD EPYC).", "Our DFT code, DD-RSH-CAM single point (8 atoms, 75 k-points): 53 s on 16 vCPUs (AMD EPYC).", "Our DFT code, DD-RSH-CAM's screened stand-in single point with band energies (8 atoms, 75 k-points, bands at 2 k-points): 81 s on 16 vCPUs (AMD EPYC).", "Our DFT code, r²SCAN single point, 2 runs (8 atoms): 8 s (4×4×4 k-mesh) and 15 s (200 k-points) on 4 vCPUs (AMD EPYC).", "Our DFT code, r²SCAN single point with band energies, 3 runs (8 atoms): from 9 s (4×4×4 k-mesh, bands at 3 k-points) to 21 s (4×4×4 k-mesh, bands at 62 k-points) on 4 vCPUs (AMD EPYC), summing to 40 s.", "Our DFT code, HSE06 single point with band energies (8 atoms, 75 k-points, bands at 2 k-points): 57 s on 16 vCPUs (AMD EPYC).", "Our DFT code, r²SCAN DFPT Γ-point phonons, permittivity and Born charges with their ground state (8 atoms, 128 k-points, further k-points of its own for the field's response): 78 s on 16 vCPUs (AMD EPYC).", "pydefect, finite-size charge corrections, 42 runs: 2 to 3 s each on 4 vCPUs, summing to 89 s.", "Its runs, timed or not, include those on the perfect crystal, and the semilocal search for the defect's structures."]}}